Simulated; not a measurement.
{"formula": "AuInSn", "space_group": "Pnma", "property": "relaxed structure and formation energy", "method": {"name": "r²SCAN", "program": "our DFT code", "known_error": "On alloys and other crystals with few anions or none in our tests, it missed measured formation enthalpies by 0.05 eV per atom and volumes by 1.5% on average. Its competing phases and elements may have used any of our builds. Put on one zero, their energies agreed within 0.13 meV per atom in nine of ten, but about one magnetic run in fifty ended in another state."}, "notes": ["A learned potential took the relaxation's first steps, and DFT finished it. No distortion of lower symmetry was looked for, except any that an order of spins or orbitals brings, so the crystal may be unstable against one.", "The values with spin–orbit coupling rest on a further run, with no atom moved. All the others leave it out. In our tests on six compounds, our DFT code and VASP differed by 0.01 eV per atom on average in the coupling's effect on the formation energy.", "The hull is built from a list of measured and predicted phases of these elements, in the same method. Most of those were relaxed by a learned potential and then loosely by DFT, which in a few left the potential's cell as it was.", "In our tests the cohesive energies of 22 transition metals missed by 0.4 eV per atom on average, and a compound carries its elements' errors in proportion.", "The states at the Fermi level are averaged over about 0.1 eV.", "The formation energy is relative to fcc Au, tetragonal In and grey Sn.", "r²SCAN puts grey tin, the reference for Sn, about 0.1 eV per atom too far below white tin, the metal (against the real difference in Mehl et al., arXiv:2010.07168). So a metal's formation energy can be about 0.1 eV too high for each Sn atom, as our fit to measured intermetallics also finds, with a wide scatter. That changes its energy above the hull only where elemental Sn is a competing phase."], "values": {"formation_energy_eV_per_atom": -0.187, "energy_above_hull_meV_per_atom": 17, "cohesive_energy_eV_per_atom": 3.21, "band_gap_eV": 0.0, "states_at_fermi_level_per_eV_per_atom": 0.3, "unenhanced_sommerfeld_coefficient_mJ_per_K2_per_mol_of_atoms": 0.71, "density_g_per_cm3": 9.78, "volume_Å3_per_atom": 24.37, "magnetic_order": "none", "formation_energy_with_spin_orbit_eV_per_atom": -0.202, "band_gap_with_spin_orbit_eV": 0.0, "states_at_fermi_level_with_spin_orbit_per_eV_per_atom": 0.32, "dimensions_of_bonding": 3, "is_polar": false, "nearest_neighbours_Å": {"Au–Sn": 2.85, "Au–In": 2.87}, "neighbours": {"Au": "4 Sn (1 at 2.85, 2 at 2.86 and 1 at 2.87 Å) and 4 In (1 at 2.87, 2 at 2.88 and 1 at 2.92 Å)", "In": "4 Au (1 at 2.87, 2 at 2.88 and 1 at 2.92 Å), 2 In at 3.27 Å and 4 Sn (1 at 3.28, 2 at 3.32 and 1 at 3.33 Å)", "Sn": "4 Au (1 at 2.85, 2 at 2.86 and 1 at 2.87 Å), 4 In (1 at 3.28, 2 at 3.32 and 1 at 3.33 Å) and 2 Sn at 3.41 Å"}, "lowest_mixture_of_other_formulas": [{"formula": "AuIn2", "space_group": "Fm-3m", "share_of_atoms": 0.5, "formation_energy_eV_per_atom": -0.312, "structure_is_from": "the Materials Project"}, {"formula": "Au2Sn3", "space_group": "Pnma", "share_of_atoms": 0.417, "formation_energy_eV_per_atom": -0.115, "structure_is_from": "our own calculations"}, {"formula": "Sn", "share_of_atoms": 0.083}], "energy_above_that_mixture_meV_per_atom": 17}, "structure": {"cell": {"a": 9.474, "b": 4.672, "c": 6.607}, "sites": [["Au", "4c", 0.1231, 0.25, 0.2434], ["In", "4c", 0.3795, 0.25, 0.9977], ["Sn", "4c", 0.3688, 0.25, 0.4933]], "relaxed_in": "r²SCAN", "before_relaxation": {"source": "a calculated one from the Alexandria database", "space_group": "Pnma", "cell": {"a": 9.432, "b": 4.682, "c": 6.883}, "sites": [["Au", "4c", 0.1237, 0.25, 0.2434], ["In", "4c", 0.3795, 0.25, 0.997], ["Sn", "4c", 0.37, 0.25, 0.4952]]}}, "notes_on_the_results": {"notes": ["Another structure of this formula, one from Alexandria in space group P4_2/mmc, lies 2 meV per atom above the crystal, which counts as a tie, and has nearly the same volume.", "No lower state came from starting with parallel spins."]}, "run_times": {"relaxation_and_ground_state": ["The learned potential PET-MAD, first guess at the structure, which DFT may not use (12 atoms): 12 s on 4 vCPUs (AMD EPYC).", "Our DFT code, r²SCAN single point, 4 runs (12 atoms): from 14 s (108 k-points, light settings) to 32 s (108 k-points, spin-polarised, light settings) on 4 vCPUs (Intel Xeon), summing to 91 s.", "Our DFT code, r²SCAN single point (12 atoms, 320 k-points): 21 s on 16 vCPUs (Intel Xeon).", "Our DFT code, r²SCAN relaxation, 2 runs (12 atoms): 22 s (120 k-points, 4 steps) and 36 s (320 k-points, 5 steps) on 16 vCPUs (Intel Xeon).", "Our DFT code, r²SCAN single point with band energies (12 atoms, 144 k-points, bands at 162 k-points): 8 s on 16 vCPUs (AMD EPYC).", "Our DFT code, r²SCAN single point with density of states (12 atoms, 90 k-points, 720-point k-mesh for the density of states): 16 s on 16 vCPUs (Intel Xeon).", "Our DFT code, r²SCAN+SOC single point with density of states (12 atoms, 90 k-points, 720-point k-mesh for the density of states): 93 s on 16 vCPUs (Intel Xeon).", "Together these used 59 vCPU-minutes."]}}